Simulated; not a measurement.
{"formula": "C9H10N2S", "space_group": "P-1", "property": "electric field gradients and quadrupole couplings", "method": {"name": "r²SCAN+rVV10", "program": "dft", "known_error": "In our tests on 74 crystals, 83 quadrupole couplings of various elements lay typically 10% from the measured ones, and within 25% four times in five, though small ones can be far off."}, "notes": ["The gradients are for atoms at rest. Vzz is the tensor's principal value of largest size. A coupling is the size of eQVzz/h, for the isotope's tabulated quadrupole moment Q (Stone, IAEA, INDC(NDS)-0833, 2021). A site's number counts its element's sites in the structure's order.", "Our tests had no ²H, and no ¹⁴N in a molecule. Where water or a CH₃, NH₃ or NH₄ group turns, a measured coupling is an average, and can be far smaller.", "The remaining notes are on the crystal's structure and ground state.", "In a crystal of molecules, the gap in r²SCAN+rVV10 was typically 35 to 45% narrower than by G₀W₀ in our tests."], "caution": "Some of these results are doubtful; see the notes after them.", "values": {"sites": {"C1": {"Vzz_1e21_V_per_m2": 3.44, "asymmetry": 0.79}, "C2": {"Vzz_1e21_V_per_m2": -2.36, "asymmetry": 0.15}, "C3": {"Vzz_1e21_V_per_m2": 3.02, "asymmetry": 0.67}, "C4": {"Vzz_1e21_V_per_m2": 2.9, "asymmetry": 0.06}, "C5": {"Vzz_1e21_V_per_m2": 1.06, "asymmetry": 0.41}, "C6": {"Vzz_1e21_V_per_m2": 2.73, "asymmetry": 0.38}, "C7": {"Vzz_1e21_V_per_m2": 3.74, "asymmetry": 0.04}, "C8": {"Vzz_1e21_V_per_m2": 3.77, "asymmetry": 0.17}, "C9": {"Vzz_1e21_V_per_m2": -0.86, "asymmetry": 0.94}, "H1": {"Vzz_1e21_V_per_m2": 2.75, "asymmetry": 0.03, "isotope": "2H", "quadrupole_coupling_size_MHz": 0.19, "highest_NQR_line_MHz": 0.144}, "H2": {"Vzz_1e21_V_per_m2": 2.79, "asymmetry": 0.08, "isotope": "2H", "quadrupole_coupling_size_MHz": 0.193, "highest_NQR_line_MHz": 0.149}, "H3": {"Vzz_1e21_V_per_m2": 2.6, "asymmetry": 0.02, "isotope": "2H", "quadrupole_coupling_size_MHz": 0.18, "highest_NQR_line_MHz": 0.136}, "H4": {"Vzz_1e21_V_per_m2": 2.74, "asymmetry": 0.06, "isotope": "2H", "quadrupole_coupling_size_MHz": 0.19, "highest_NQR_line_MHz": 0.145}, "H5": {"Vzz_1e21_V_per_m2": 2.88, "asymmetry": 0.07, "isotope": "2H", "quadrupole_coupling_size_MHz": 0.199, "highest_NQR_line_MHz": 0.153}, "H6": {"Vzz_1e21_V_per_m2": 2.7, "asymmetry": 0.06, "isotope": "2H", "quadrupole_coupling_size_MHz": 0.187, "highest_NQR_line_MHz": 0.143}, "H7": {"Vzz_1e21_V_per_m2": 2.75, "asymmetry": 0.05, "isotope": "2H", "quadrupole_coupling_size_MHz": 0.19, "highest_NQR_line_MHz": 0.145}, "H8": {"Vzz_1e21_V_per_m2": 2.7, "asymmetry": 0.01, "isotope": "2H", "quadrupole_coupling_size_MHz": 0.187, "highest_NQR_line_MHz": 0.141}, "H9": {"Vzz_1e21_V_per_m2": 2.79, "asymmetry": 0.03, "isotope": "2H", "quadrupole_coupling_size_MHz": 0.193, "highest_NQR_line_MHz": 0.146}, "H10": {"Vzz_1e21_V_per_m2": 2.78, "asymmetry": 0.01, "isotope": "2H", "quadrupole_coupling_size_MHz": 0.192, "highest_NQR_line_MHz": 0.144}, "N1": {"Vzz_1e21_V_per_m2": -6.03, "asymmetry": 0.06, "Vzz_axis": "at 88° to its shortest bond (to C)", "isotope": "14N", "quadrupole_coupling_size_MHz": 2.98, "highest_NQR_line_MHz": 2.28}, "N2": {"Vzz_1e21_V_per_m2": -9.42, "asymmetry": 0.17, "Vzz_axis": "at 57° to its shortest bond (to C)", "isotope": "14N", "quadrupole_coupling_size_MHz": 4.66, "highest_NQR_line_MHz": 3.69}, "S": {"Vzz_1e21_V_per_m2": -20.6, "asymmetry": 0.75, "isotope": "33S", "quadrupole_coupling_size_MHz": 34.5, "highest_NQR_line_MHz": 18.8}}}, "structure": {"cell": {"a": 6.698, "b": 6.986, "c": 9.426, "alpha": 89.45, "beta": 86.11, "gamma": 65.29}, "sites": [["C", "2i", 0.0052, 0.2544, 0.1767], ["C", "2i", 0.0062, 0.7426, 0.5577], ["C", "2i", 0.0754, 0.7765, 0.3204], ["C", "2i", 0.1364, 0.1901, 0.7102], ["C", "2i", 0.1697, 0.6839, 0.9289], ["C", "2i", 0.2089, 0.2295, 0.4614], ["C", "2i", 0.2801, 0.194, 0.5977], ["C", "2i", 0.3388, 0.6279, 0.6938], ["C", "2i", 0.3837, 0.5479, 0.8437], ["H", "2i", 0.1279, 0.6053, 0.019], ["H", "2i", 0.194, 0.7789, 0.2367], ["H", "2i", 0.1734, 0.8293, 0.9697], ["H", "2i", 0.1873, 0.1623, 0.8183], ["H", "2i", 0.3146, 0.2352, 0.3715], ["H", "2i", 0.38, 0.7618, 0.6732], ["H", "2i", 0.4218, 0.5096, 0.6103], ["H", "2i", 0.4133, 0.3817, 0.8491], ["H", "2i", 0.4475, 0.1692, 0.6156], ["H", "2i", 0.4739, 0.4343, 0.1202], ["N", "2i", 0.0969, 0.7038, 0.6913], ["N", "2i", 0.1468, 0.7439, 0.451], ["S", "2i", 0.2726, 0.1434, 0.1252]], "relaxed_in": "r²SCAN+rVV10", "starting_structure": "a measured one from the Crystallography Open Database"}, "ground_state": {"method": "r²SCAN+rVV10", "program": "dft", "energy_above_hull_meV_per_atom": 184, "magnetic_order": "none"}, "notes_on_the_results": {"notes": ["By Löwdin's projections, N1's p orbital along the axis of Vzz holds 1.49 electrons, and the two across it 1.19 each on average; N2's p orbital along the axis of Vzz holds 1.61 electrons, and the two across it 1.15 each on average. These counts move charge from anions to cations, so they compare only between sites with like neighbours, and to about 0.03 electron. In our tests such counts followed large changes of a gradient, but not always those of about 10%.", "Where the asymmetry is near 1, Vzz's sign and axis say little.", "The remaining notes are on the crystal's structure and ground state.", "Its volume ends 8% smaller than in the measured structure from which it began. The calculation leaves out thermal and zero-point expansion."]}, "run_times": {"this_property": ["r²SCAN+rVV10 single point with electric field gradients (44 atoms, 100 k-points): 16 s on 16 vCPUs (AMD EPYC).", "r²SCAN+rVV10 single point (44 atoms, 100 k-points): 23 s on 16 vCPUs (AMD EPYC).", "Together these used 10 vCPU-minutes."]}}